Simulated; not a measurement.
{"formula": "Ag2AuAlF6", "space_group": "C2/m", "property": "Bader charges", "method": {"name": "r²SCAN, with Bader's analysis of the density", "program": "our DFT code", "known_error": "In our tests on over 100 crystals, our DFT code's and VASP's mean charges of an element differed by 0.01 e in the median, and by about 0.3 e at most, in perchlorates, where our DFT code's match a calculation with all the electrons."}, "notes": ["Sites are numbered by element in the order of the structure's list, and are given only where an element's atoms differ by 0.05 e or more.", "A Bader charge is not an oxidation state: in a salt it's usually smaller, and in an alloy it also counts how the atoms share the space.", "Our own script averages the atoms' charges, and gives any maximum of the density on a bond between two like atoms of a non-metal or metalloid to those atoms.", "The values leave out spin–orbit coupling.", "The remaining notes are on the crystal's structure and ground state.", "r²SCAN puts Cu's and Ag's filled d levels too high, so such a compound's gap is typically 1 to 2 eV too narrow, and can close."], "values": {"mean_charges_e": {"Ag": 0.75, "Au": 0.62, "Al": 2.64, "F": -0.79}, "charges_of_unlike_sites_e": {"F1": -0.73, "F2": -0.83}, "mean_basin_volumes_Å3": {"Ag": 17.6, "Au": 20.8, "Al": 3.0, "F": 12.7}}, "structure": {"cell": {"a": 6.937, "b": 8.334, "c": 5.043, "beta": 111.84}, "sites": [["Ag", "4g", 0, 0.1757, 0], ["Au", "2c", 0, 0, 0.5], ["Al", "2d", 0, 0.5, 0.5], ["F", "4i", 0.3141, 0, 0.6873], ["F", "8j", 0.149, 0.3477, 0.7383]], "relaxed_in": "r²SCAN", "starting_structure": "a calculated one from the Alexandria database"}, "ground_state": {"method": "r²SCAN", "program": "our DFT code", "energy_above_hull_meV_per_atom": 47, "magnetic_order": "none"}, "run_times": {"this_property": ["Our DFT code, r²SCAN single point with Bader charges (10 atoms, 288 k-points): 18 s on 4 vCPUs (AMD EPYC)."]}}